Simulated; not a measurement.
{"formula": "Y8ZnIn3", "space_group": "P6_3mc", "property": "magnetic moments under pressure", "method": {"name": "r²SCAN, from cells of slightly less and more volume with the shape and atoms relaxed, at 0 K", "program": "dft", "known_error": "In our tests of r²SCAN on three strongly magnetic metals, the net moment's fall with pressure was within 12% of the measured one in two of them, but three times too small in YFe₂, and in 29 crystals whose d ln m/d ln V was 1 or more, another meta-GGA found no magnetic order in half, and typically differed by a factor of two in the rest."}, "notes": ["The remaining notes are on the crystal's structure and ground state.", "r²SCAN can give a metal moments that are too large, or that the real one lacks, and can choose the wrong order."], "structure": {"cell": {"a": 10.651, "c": 6.829}, "sites": [["Y", "2a", 0, 0, 0], ["Y", "2b", "1/3", "2/3", 0.1295], ["Y", "6c", 0.171, 0.829, 0.7656], ["Y", "6c", 0.4766, 0.5234, 0.485], ["Zn", "2b", "1/3", "2/3", 0.7034], ["In", "6c", 0.1661, 0.8339, 0.2471]], "relaxed_in": "r²SCAN", "starting_structure": "a guess, made by putting other elements into another crystal's structure, and relaxing or resizing it with learned potentials"}, "values": {"log_moment_slope_with_log_volume": 0.56, "hydrostatic_bulk_modulus_GPa": 55.2}, "ground_state": {"method": "r²SCAN", "program": "dft", "energy_above_hull_meV_per_atom": 0, "magnetic_order": "ferromagnetic"}, "notes_on_the_results": {"notes": ["With 2% less and more volume (steps of 0.02 in ln V), and the shape and atoms relaxed, in the same magnetic order, the pressure changes by +1.15 and −1.06 GPa, which is a bulk modulus of 55.2 GPa. Each 1% of volume changes a by 0.29% and c by 0.42%.", "The integral of the spin density's size, which is 0.26 μB per atom, changes by −1.12% when squeezed and by +1.11% when stretched, so d ln m/d ln V is 0.56. The net moment changes by −0.009 and +0.009 μB per formula unit."]}, "run_times": {"this_property": ["r²SCAN relaxation in a fixed cell, 5 runs (24 atoms, 200 k-points, spin-polarised): from 2.7 min (1 step) to 9.6 min (4 steps) on 16 vCPUs (Intel Xeon), summing to 29 min."]}}